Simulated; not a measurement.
{"formula": "As5Te7I", "space_group": "Cm", "property": "surface energy and band edges", "of": {"face": "(2 0 -1)", "terminations": ["Te, with Te at 1.06 Å and As at 1.31 Å beneath it as cut", "Te, with Te at 1.13 Å and As at 1.31 Å beneath it as cut"]}, "method": {"name": "r²SCAN+rVV10 on a slab, with HSE06 for the band edges that are marked so", "program": "dft", "known_error": "In our tests on ten faces, ionisation energies were on average 0.4 eV off in HSE06 and 0.8 in r²SCAN, and up to 1.1 and 1.7 too low (MgO), and seven faces' affinities 0.3 and 0.4 eV off on average, and up to 0.9 and 1.2; the surface energy is untested."}, "notes": ["Layers, chains or molecules can stay where the learned potential left them, with forces under the limit, so the outer atoms' moves are unsure.", "The cut breaks no bond between nearest neighbours.", "The slab's two sides differ, so its energy and stress are their means, and any pair of numbers is in the order of the terminations.", "The slab is bare and stoichiometric. A learned potential (PET-OMat) chose its cut and starting positions, from which r²SCAN+rVV10 relaxed it, with its middle held. A reconstruction may have been missed.", "The values leave out spin–orbit coupling."], "caution": "The crystal's structure or ground state is in some doubt; see the notes after the results.", "values": {"mean_surface_energy_J_per_m2": 0.2, "ionisation_energy_eV": [4.69, 4.82], "electron_affinity_eV": [4.33, 4.47], "ionisation_energy_hse06_eV": [4.77, 4.93], "electron_affinity_hse06_eV": [4.17, 4.34], "mean_tensile_surface_stress_averaged_over_directions_N_per_m": 0.1, "outer_atoms_move_out_from_slab_middle_A": [{"Te": -0.07}, {"Te": -0.05}]}, "structure": {"cell": {"a": 14.602, "b": 3.984, "c": 14.404, "beta": 109.48}, "sites": [["As", "2a", 0, 0, 0], ["As", "2a", 0.0383, 0, 0.6251], ["As", "2a", 0.302, 0, 0.7435], ["As", "2a", 0.3541, 0, 0.4149], ["As", "2a", 0.6852, 0, 0.2019], ["Te", "2a", 0.1586, 0, 0.3325], ["Te", "2a", 0.1926, 0, 0.0582], ["Te", "2a", 0.4688, 0, 0.1126], ["Te", "2a", 0.5749, 0, 0.5161], ["Te", "2a", 0.7642, 0, 0.8511], ["Te", "2a", 0.8462, 0, 0.5616], ["Te", "2a", 0.8826, 0, 0.2886], ["I", "2a", 0.4969, 0, 0.8095]], "relaxed_in": "r²SCAN+rVV10", "starting_structure": "a calculated one from the Materials Project", "slab": {"atoms": 39, "thickness_A": 21.5, "surface_cell": {"a": 3.98, "b": 13.95, "gamma": 81.8}}}, "ground_state": {"method": "r²SCAN+rVV10", "program": "dft", "energy_above_hull_meV_per_atom": 29, "magnetic_order": "none"}, "notes_on_the_results": {"notes": ["The remaining notes are on the crystal's structure and ground state.", "Another structure of this formula, one from the Materials Project in space group Cm too but with its atoms arranged differently, lies 16 meV per atom below the crystal.", "In r²SCAN+rVV10, a gap as narrow as this crystal's is often half the real one, or less."]}, "run_times": {"this_property": ["The learned potential PET-OMat, first guess at the structure, which DFT may not use (13 atoms): 8 s on 4 vCPUs (AMD EPYC).", "The learned potential PET-OMat, screening and relaxations of candidate slabs, 5 runs (at most 128 atoms): from 30 s (1 face) to 4.2 min (18 faces) on 16 vCPUs, summing to 8.3 min.", "r²SCAN+rVV10 single point, 24 runs: from 10 s (26 atoms, 10 k-points, cell with vacuum) to 3.3 min (65 atoms, 28 k-points, cell with vacuum) on 16 vCPUs, summing to 22 min.", "r²SCAN+rVV10 single point (26 atoms, 5 k-points, cell with vacuum): 25 s on 4 vCPUs (AMD EPYC).", "r²SCAN+rVV10 relaxation in a fixed cell, 4 runs (12 k-points, cell with vacuum): from 40 s (26 atoms, 5 steps) to 2.1 min (39 atoms, 8 steps) on 16 vCPUs (AMD EPYC), summing to 4.9 min.", "r²SCAN+rVV10 single point with band energies, 2 runs (39 atoms, cell with vacuum): 1.7 min (16 k-points, bands at 21 k-points) and 1.8 min (24 k-points, bands at 24 k-points) on 16 vCPUs (AMD EPYC).", "r²SCAN+rVV10 single point with band energies, 2 runs (13 atoms, bands at 1 k-point): 22 s (48 k-points) and 25 s (54 k-points) on 4 vCPUs (Intel Xeon).", "HSE06 single point with band energies (13 atoms, 48 k-points, bands at 6 k-points): 39 s on 32 vCPUs (AMD EPYC).", "HSE06 single point, 2 runs (26 atoms, cell with vacuum): 62 s (5 k-points) and 2.2 min (10 k-points) on 16 vCPUs (AMD EPYC).", "Together these used 12 vCPU-hours.", "These runs were for 7 cuts of its faces together."]}}